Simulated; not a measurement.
{"formula": "Ba2CuAlF9", "space_group": "P2_1", "property": "electronic permittivity and Born charges", "method": {"name": "HSE06 perturbation theory, with the ions held, on the structure from r²SCAN, in its magnetic order", "program": "dft", "known_error": "In our tests of HSE06 on 15 magnetic insulators, beside four in which it gave no value or didn't finish, the electronic permittivity was typically 6% from the measured one, and no crystal's mean error was much over 10%, except in two compounds of Eu, whose values were 20 and 51% too high."}, "notes": ["The indices and the reflectance, at normal incidence, hold well below the gap and above the vibrations, and the polarisability is by Clausius and Mossotti's relation. A single permittivity is a mean over directions, and the single index and the reflectance follow from the mean electronic permittivity. The principal indices are listed lowest first, and the birefringence is their spread.", "Tensors have x along a and y in the plane of a and b, and a Born tensor is that of the atom at its site's listed position, with a row for each direction of the field. An element's sites are numbered in the structure's order.", "The remaining notes are on the crystal's structure and ground state.", "r²SCAN can choose the wrong magnetic order, or give one to a crystal that really has none."], "caution": "Some of these results are doubtful; see the notes after them.", "values": {"electronic_permittivity": 2.27, "refractive_index": 1.51, "principal_refractive_indices": [1.501, 1.507, 1.515], "birefringence": 0.014, "reflectance_below_the_gap": 0.041, "electronic_polarisability_Å3_per_formula_unit": 12.9, "electronic_permittivity_tensor": [[2.29, 0, 0], [0, 2.27, 0], [0, 0, 2.25]], "born_charges_e": [{"site": "Ba1", "mean": 2.64, "tensor": [[2.45, 0.02, 0.01], [0.03, 2.85, -0.02], [0.02, -0.06, 2.63]]}, {"site": "Ba2", "mean": 2.66, "tensor": [[2.8, 0, 0], [0.01, 2.53, -0.16], [-0.01, -0.08, 2.65]]}, {"site": "Cu", "mean": 2.06, "tensor": [[2.25, 0.01, 0.03], [0, 1.95, -0.09], [0.02, -0.14, 1.98]]}, {"site": "Al", "mean": 2.91, "tensor": [[2.92, 0, 0], [0, 2.98, 0.03], [0, 0.06, 2.84]]}, {"site": "F1", "mean": -1.14, "tensor": [[-1.18, 0.17, 0.01], [0.13, -1.09, 0.02], [0, 0.04, -1.15]]}, {"site": "F2", "mean": -1.15, "tensor": [[-1.26, 0.31, 0.07], [0.27, -1.23, -0.11], [0.12, -0.16, -0.95]]}, {"site": "F3", "mean": -1.11, "tensor": [[-1.09, -0.05, 0.11], [-0.07, -1.21, 0], [0.09, -0.01, -1.04]]}, {"site": "F4", "mean": -1.22, "tensor": [[-1.09, 0.03, -0.06], [0.04, -1.43, -0.21], [-0.06, -0.2, -1.14]]}, {"site": "F5", "mean": -1.17, "tensor": [[-1.32, 0, 0], [0, -0.85, -0.14], [0, -0.11, -1.35]]}, {"site": "F6", "mean": -1.08, "tensor": [[-0.92, 0.02, 0.01], [0.01, -1.0, -0.16], [0, -0.18, -1.33]]}, {"site": "F7", "mean": -1.14, "tensor": [[-1.26, 0.32, -0.08], [0.28, -1.22, 0.13], [-0.11, 0.17, -0.95]]}, {"site": "F8", "mean": -1.11, "tensor": [[-1.09, -0.04, -0.1], [-0.07, -1.22, 0], [-0.08, 0.01, -1.03]]}, {"site": "F9", "mean": -1.14, "tensor": [[-1.21, 0.17, 0.01], [0.13, -1.06, -0.01], [0, -0.02, -1.16]]}]}, "structure": {"cell": {"a": 5.392, "b": 7.313, "c": 9.203, "beta": 90.46}, "sites": [["Ba", "2a", 0.2423, 0, 0.0565], ["Ba", "2a", 0.2497, 0.2256, 0.5838], ["Cu", "2a", 0.2497, 0.5163, 0.2327], ["Al", "2a", 0.2541, 0.7053, 0.6727], ["F", "2a", 0.0059, 0.6821, 0.1732], ["F", "2a", 0.0147, 0.8877, 0.6535], ["F", "2a", 0.0136, 0.5384, 0.6737], ["F", "2a", 0.2284, 0.3593, 0.0516], ["F", "2a", 0.25, 0.6976, 0.4749], ["F", "2a", 0.2632, 0.7262, 0.8621], ["F", "2a", 0.5061, 0.3868, 0.3482], ["F", "2a", 0.5062, 0.037, 0.3288], ["F", "2a", 0.5021, 0.1779, 0.8296]], "relaxed_in": "r²SCAN", "starting_structure": "a calculated one from the Materials Project"}, "ground_state": {"method": "r²SCAN", "program": "dft", "energy_above_hull_meV_per_atom": 18, "magnetic_order": "ferromagnetic", "kind_of_order_is_decided_in_this_method": false}, "notes_on_the_results": {"notes": ["Where the gap without exact exchange is narrow or closed, as it is here, HSE06's electronic permittivity can be far off.", "The structure's stability wasn't tested in HSE06. In r²SCAN a vibration at Γ is imaginary, at 30i cm⁻¹.", "The remaining notes are on the crystal's structure and ground state.", "The magnetic order is undecided, since the lowest states are too close to rank with confidence.", "The gap depends on the order: in r²SCAN and on the same k-points, another state, with opposed spins and no net moment, has a gap that is 0.12 eV wider.", "Without a U, the gap in r²SCAN of a compound with moments on an open d shell can be several times too narrow."]}, "run_times": {"this_property": ["HSE06 single point (26 atoms, 24 k-points, spin-polarised): 2.3 min on 16 vCPUs (Intel Xeon).", "HSE06 DFPT permittivity and Born charges with their ground state (26 atoms, 24 k-points, further k-points of its own for the field's response, spin-polarised): 8.3 min on 32 vCPUs (Intel Xeon).", "Together these used 5.0 vCPU-hours."]}}